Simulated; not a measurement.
{"formula": "Ge", "space_group": "Fd-3m", "property": "a dopant's or impurity's charge states, levels and formation energy", "of": {"defect": "C on Ge's site"}, "series": ["Guests on Ge's site in Ge (Fd-3m)", "C on Ge's site in different crystals"], "results": {"r²SCAN": {"method": {"name": "r²SCAN supercell at one k-point, searched from several starting structures in PBEsol, corrected for its size, and set against HSE06's band edges, with the energies of the states that are stable or nearly so from a larger supercell of 128 atoms at four k-points", "program": "VASP 6.6.1 for the supercells and the alignment of the band edges, and our DFT code for the host's permittivities, gap in HSE06 and competing phases, with our own scripts for the search, the relaxations and the size correction", "known_error": "As it's run here, against 16 measured levels of s and p elements on a site (12 in Si or Ge), this method was 0.09 eV off on average, or 7% of the gap (34% at worst), where guessing mid-gap is 31% off. That passed our mark. It gave no value for 2 more. For impurities of all sorts it missed our pass mark in Ge, since it lacked over a fifth of the levels and it often mistook the change from one guest to another: 29 levels were 24% of the gap off on average, and mostly too high. The tests of the method as it's run here weren't blind: the calculation, and our rules for which values count, were refined after results on those cases had been seen, though nothing was fitted to them. Formation energies were checked only for 8 interstitial 3d metals in Si, and were 0.43 eV (16%) from measured ones on average, and mostly too low.", "formation_energies": "They are VASP's, all raised by 0.02 eV, which is our DFT code's difference from it on single points at a charge of 0, each with its own elements. That is because VASP's PAW files here are lighter."}, "values": {"host_band_gap_in_HSE06_eV": 0.76, "stable_charges": [0], "transition_levels": [], "formation_energy_with_fermi_level_at_valence_band_top_eV": {"0": 2.58, "-1": 3.65}, "formation_energy_with_fermi_level_in_mid_gap_eV": 2.58, "growth_for_these_energies": {"favours_the_defect": "most", "chemical_potentials_from_elements_at_0_K_eV": {"C": 0.0, "Ge": 0.0}, "in_equilibrium_with": ["elemental C"]}}, "bader_charges": {"method": "Bader's partition of r²SCAN's density in our DFT code, on VASP's structures and spins, in units of e. They are usually much smaller than formal charges.", "by_the_cell's_charge": {"0": {"guest": -1.19, "atom_that_it_replaces": 0.0, "nearest_neighbours": [{"element": "Ge", "count": 4, "mean_charge": 0.34, "in_the_perfect_crystal": 0.0}]}}}, "second_code": {"method": "Our DFT code repeated the stable states in r²SCAN as single points on VASP's structures and spins, with its own PAW files and its own energies of the elements. It then searched each for a lower electronic state, with the spin free and the atoms held. The structures, the band edges, any change in a larger supercell and any hydrogen-like estimate are taken from the first calculation, so those aren't checked.", "formation_energy_from_the_elements_in_mid_gap": {"VASP_eV": 2.57, "dft_eV": 2.58, "difference_as_percent": 0.6}, "search_by_charge": {"0": "It found no state more than 0.05 eV lower."}}}, "HSE06": {"method": {"name": "HSE06 supercell at one k-point, with the atoms relaxed from where r²SCAN left them after a search in PBEsol, and corrected for its size, with r²SCAN's changes of energy in a larger supercell of 128 atoms at four k-points", "program": "Our DFT code, after the semilocal runs in VASP 6.6.1, with our own scripts for the search, the relaxations and the size correction", "known_error": "As it's run here, against 18 measured levels of s and p elements on a site (13 in Si or Ge), this method was 0.08 eV off on average, or 9% of the gap (36% at worst), and mostly too high, where guessing mid-gap is 32% off. That passed our mark. For impurities of all sorts it missed our pass mark in Ge, since it lacked over a fifth of the levels and it often mistook the change from one guest to another: 30 levels were 24% of the gap off on average, and mostly too high. The tests of the method as it's run here weren't blind: the calculation, and our rules for which values count, were refined after results on those cases had been seen, though nothing was fitted to them."}, "values": {"host_band_gap_eV": 0.76, "stable_charges": [0], "transition_levels": []}}, "DD-RSH-CAM": {"method": {"name": "DD-RSH-CAM supercell at one k-point, with the atoms relaxed from where r²SCAN left them after a search in PBEsol, and corrected for its size, with r²SCAN's changes of energy in a larger supercell of 128 atoms at four k-points", "program": "Our DFT code, after the semilocal runs in VASP 6.6.1, with our own scripts for the search, the relaxations and the size correction", "known_error": "As it's run here, against 16 measured levels of s and p elements on a site (13 in Si or Ge), this method was 0.10 eV off on average, or 10% of the gap (42% at worst), and mostly too high, where guessing mid-gap is 31% off. That passed our mark. It gave no value for 2 more. For impurities of all sorts it missed our pass mark in Ge, since it lacked over a fifth of the levels and it often mistook the change from one guest to another: 30 levels were 23% of the gap off on average, and mostly too high. The tests of the method as it's run here weren't blind: the calculation, and our rules for which values count, were refined after results on those cases had been seen, though nothing was fitted to them."}, "values": {"host_band_gap_eV": 0.71, "stable_charges": [0], "transition_levels": []}}}, "agreement": "The functionals r²SCAN, HSE06 and DD-RSH-CAM agree that this defect stays neutral, with no donor or acceptor level. These results aren't independent: the hybrids start from r²SCAN's structures and spins, or from each other's, and try no other charge, and r²SCAN takes HSE06's band edges.", "formation_energy_from_the_elements_in_mid_gap": {"about": "The guest comes from its element at 0 K, and any atom that it replaces returns to its own, so no compound limits their chemical potentials. The Fermi level is in the middle of HSE06's gap, and each method has its own lowest charge there. The elements have r²SCAN's structures and magnetic orders in each method, but for weak moments and moves worth under 0.05 eV, and any change that r²SCAN found in a larger supercell is added in each. Unless it's noted otherwise, the r²SCAN and rev-vdW-DF2 values are VASP's, shifted by our DFT code's difference from it on single points in r²SCAN. The HSE06 value comes from the same code and supercells as its levels, with no dispersion forces. The rev-vdW-DF2 value comes from single points in VASP on r²SCAN's structures and spins, at each charge within 0.5 eV of the lowest in r²SCAN. HSE06's and rev-vdW-DF2's formation energies haven't been checked against measurements.", "r²SCAN": {"program": "VASP, shifted towards our DFT code", "charge": 0, "energy_eV": 2.58}, "HSE06": {"program": "our DFT code", "charge": 0, "energy_eV": 2.65, "by_charge_with_fermi_level_at_valence_band_top_eV": {"0": 2.65}}, "rev-vdW-DF2": {"program": "VASP, shifted towards our DFT code", "charge": 0, "energy_eV": 2.01}, "agreement": {"on_the_sign": "they agree", "spread_eV": 0.64, "spread_as_percent_of_the_mean_size": 27}}, "explaining_quantities": {"about": "These are for the first supercell, and the charges that came out stable, except those whose energy is only an estimate. Each functional relaxes from the last one's structure, and stops once it's predicted to gain under 8 meV more (16 in r²SCAN, after its first step), so distances may be a few hundredths of an Å off its own minimum, or still the last one's. One k-point can split bonds that should be equal, by as much as 6% for a soft centre in a narrow gap, and so a splitting of that size doesn't show a real distortion. A guest's move off its site may be false too. Orbitals are Kohn–Sham ones at the supercell's one k-point, which misses the band edges, and count from that functional's own valence-band top with no correction for the cell's charge, so they aren't transition levels. The nearest atoms needn't all be bonded.", "host_band_edges_on_r²SCAN's_structure_with_the_mean_potentials_aligned": {"r²SCAN": {"valence_band_top_eV": 0.0, "conduction_band_bottom_eV": 0.39}, "HSE06": {"valence_band_top_eV": -0.14, "conduction_band_bottom_eV": 0.62}}, "host_static_permittivity_in_r²SCAN_principal_values": [17.6, 17.6, 17.6], "r²SCAN": {"moments_and_shares": "within VASP's atomic spheres", "nearest_atoms_of_the_replaced_atom_Å": {"Ge": [2.45, 2.45, 2.46, 2.46]}, "by_charge": {"0": {"no_atom_moved_in_this_functional": true, "nearest_atoms_Å": {"Ge": [2.11, 2.11, 2.14, 2.14]}, "guest_off_its_site_Å": 0.03, "largest_move_of_a_host_atom_Å": 0.35, "the_cell's_moment_μB": 0, "highest_filled_orbital": {"eV": -0.23, "percent_on_the_guest": 1}, "lowest_empty_orbital": {"eV": 0.58, "percent_on_the_guest": 14}}}}, "HSE06": {"moments_and_shares": "Hirshfeld's and Voronoi's, in our DFT code", "nearest_atoms_of_the_replaced_atom_Å": {"Ge": [2.45, 2.45, 2.46, 2.46]}, "by_charge": {"0": {"no_atom_moved_in_this_functional": true, "nearest_atoms_Å": {"Ge": [2.11, 2.11, 2.14, 2.14]}, "guest_off_its_site_Å": 0.03, "largest_move_of_a_host_atom_Å": 0.35, "the_cell's_moment_μB": 0, "highest_filled_orbital": {"eV": -0.32, "percent_on_the_guest": 1}, "lowest_empty_orbital": {"eV": 0.98, "percent_on_the_guest": 12}}}}, "DD-RSH-CAM": {"moments_and_shares": "Hirshfeld's and Voronoi's, in our DFT code", "nearest_atoms_of_the_replaced_atom_Å": {"Ge": [2.45, 2.45, 2.46, 2.46]}, "by_charge": {"0": {"no_atom_moved_in_this_functional": true, "nearest_atoms_Å": {"Ge": [2.11, 2.11, 2.14, 2.14]}, "guest_off_its_site_Å": 0.03, "largest_move_of_a_host_atom_Å": 0.35, "the_cell's_moment_μB": 0, "highest_filled_orbital": {"eV": -0.27, "percent_on_the_guest": 1}, "lowest_empty_orbital": {"eV": 0.86, "percent_on_the_guest": 12}}}}}, "structure": {"host": {"relaxed_in": "r²SCAN", "relaxed_by": "our DFT code", "origin_choice": 2, "cell": {"a": 5.676}, "sites": [["Ge", "8a", 0.125, 0.125, 0.125]], "starting_structure": "a measured one from the Crystallography Open Database"}, "defect_in_r²SCAN": {"supercell_vectors_Å": [[8.515, -8.515, 0.0], [8.515, 0.0, 8.515], [0.0, -8.515, 8.515]], "the_16_nearest_atoms_from_the_guest_by_charge_Å": {"0": [["Ge", -1.23, 1.24, 1.18], ["Ge", 1.24, -1.24, 1.18], ["Ge", -1.22, -1.22, -1.27], ["Ge", 1.22, 1.22, -1.27], ["Ge", -2.79, 0.02, 2.76], ["Ge", 0.01, -2.8, 2.76], ["Ge", 2.8, -0.01, 2.76], ["Ge", 0.0, 2.8, 2.76], ["Ge", -2.78, -2.79, -0.03], ["Ge", -2.78, 2.79, -0.05], ["Ge", 2.79, 2.79, -0.03], ["Ge", 2.79, -2.79, -0.05], ["Ge", 0.02, -2.78, -2.82], ["Ge", -0.01, 2.78, -2.82], ["Ge", -2.78, 0.01, -2.82], ["Ge", 2.78, -0.01, -2.82]]}}}, "notes": {"on all the methods": ["Charges from +2 to −2 were calculated, in a supercell of 54 atoms whose images lie 12.0 Å apart. There, at one mean-value k-point, away from Γ, VASP relaxed 32 defect structures with PBEsol, and then, with r²SCAN, the best at each charge that the defect held. A relaxation stops, often at its first step in the second functional, once it is predicted to gain under 4 meV more in the first or 8 meV in the second (16 after its first step), and that gain is counted. One that runs out of steps may have up to 50 meV left. The size correction (after Kumagai and Oba) uses a static permittivity of 17.6. Across a direct gap of only 0.35 eV that permittivity may be too large, and so the correction too small. Of the structures in PBEsol, 16 began from random distortions, at charges of 0 and −1. Where PBEsol left other forms near the best there, the lowest few were relaxed in r²SCAN too. That stage found no clearly lower state that is counted.", "At a charge of 0, it has 4 Ge at 2.11 to 2.14 Å, where Ge had 4 Ge at 2.46 Å.", "Only the nearest neighbours are listed, so longer bonds may be left out.", "Every value leaves out spin–orbit coupling, which in r²SCAN narrows the host's gap by 0.09 eV (26%).", "The host was relaxed with its symmetry kept. On a coarser k-mesh that both codes took, VASP's gap with the supercell's PAW files differs from our DFT code's in HSE06 by −0.033 eV (−4.3%), and in DD-RSH-CAM by −0.028 eV (−4.0%).", "DD-RSH-CAM's share of exact exchange comes from the electronic permittivity in r²SCAN, and wasn't made self-consistent. Fitted to the screening in the random-phase approximation on r²SCAN's bands, its inverse range is 1.20 Å⁻¹.", "On r²SCAN's lattice Ge's conduction-band bottom lies at Γ in r²SCAN, and in HSE06 the valleys at Γ and L are level to within 0.01 eV. A shallow donor's estimate takes the mass at Γ, which is much lighter, so it is too shallow.", "The search can still miss a lower structure. In 91 settled defects of a random sample, twelve further random starting structures at each charge that they held lowered the least energy at some Fermi level by over 0.1 eV in 11, in r²SCAN's first supercell. The median of those falls was 0.4 eV (17% of the gap), and the largest 1.9 eV. Counting unstable charges too, 27 of 424 states fell by over 0.1 eV. This record's values include no such further random structures.", "To scale any error here, 0.1 eV is 13% of this crystal's gap in HSE06. The tests and other runs of ours that the methods' notes cite mostly used earlier builds of the programs."], "on r²SCAN": ["Aligned by the mean electrostatic potential, HSE06's valence-band top lies 0.14 eV below r²SCAN's, and its conduction-band bottom 0.23 eV above r²SCAN's, whose gap is 0.39 eV with the supercell's settings. Unless it is said below, a deep level stays put while those edges move, so its depth changes by that edge's shift.", "With r²SCAN, VASP also relaxed the states that are stable or nearly so in a larger supercell, of 128 atoms whose images lie 16.1 Å apart, and corrected them likewise. That changed their energies by −0.17 eV at 0 and −0.11 eV at −1. In that cell they and the perfect crystal were last relaxed with four k-points in place of one, which by itself changed their energies by up to 0.01 eV, except that a state with a trapped or a widely spread carrier kept one, and takes that change from a state without it. The results include those changes, while the structures are the first cell's. Any other charge takes the change of the nearest one that was repeated. Counting from the valence-band top, the first cell alone gave no level in the gap. A still larger cell might move the formation energy by up to as much again, either way.", "The defect is neutral at every Fermi level, with no level in the gap. No negative state was found to be stable in the gap (though the crossing (0/−1) lies only 0.30 eV inside the conduction band).", "These numbers aren't settled, and are only for information. With the Fermi level at the valence-band top, the formation energy came out at 4.94 eV at a charge of −2.", "At a charge of −1, where it isn't stable, the last carriers may be the band's own, which only so small a cell holds near the defect.", "The chemical potentials rest on energies at 0 K in r²SCAN, by our DFT code, of the elements, the host and any competing phases, each relaxed within its symmetry and searched for lower magnetic states in small cells. Those phases were picked from lists of known and predicted crystals by earlier calculations and learned potentials' estimates, so one may have been missed. Unmeasured cells that seem to be only the host with a little of the guest weren't counted."], "on HSE06": ["Our DFT code then relaxed the perfect cell and three of the defect's structures in HSE06, on the same lattice. The perfect cell's atoms hardly moved. The valence-band top is the perfect cell's highest level, moved by HSE06's step from its k-point to the true top, and the gap of 0.8 eV is HSE06's by our DFT code.", "At each structure's end our DFT code searched for a lower electronic state, with the net spin free. The atoms were held in that search, so it can miss a state that is lower only once they have moved. For the states that count it found none more than 0.03 eV lower.", "With r²SCAN, VASP also relaxed the states that are stable or nearly so in a larger supercell, of 128 atoms whose images lie 16.1 Å apart, and corrected them likewise. That changed their energies by −0.17 eV at 0 and −0.11 eV at −1. In that cell they and the perfect crystal were last relaxed with four k-points in place of one, which by itself changed their energies by up to 0.01 eV, except that a state with a trapped or a widely spread carrier kept one, and takes that change from a state without it. HSE06 wasn't run in that cell, and its energies at those charges are given the same changes. Any other charge takes the change of the nearest one that was repeated.", "The defect is neutral at every Fermi level, with no level found in the gap. No positive state was found to be stable in the gap. No negative state was found to be stable in the gap (though the crossing (0/−1) lies only 0.18 eV inside the conduction band).", "Counting from the valence-band top, the study from r²SCAN's energies, in the same gap, has no level in the gap.", "The defect's own relaxation in HSE06 gained 0.00 eV at 0, 0.00 eV at −1 and 0.01 eV at −2."], "on DD-RSH-CAM": ["Our DFT code then relaxed the perfect cell and three of the defect's structures in DD-RSH-CAM, on the same lattice. The perfect cell's atoms hardly moved. The valence-band top is the perfect cell's highest level, moved by DD-RSH-CAM's step from its k-point to the true top, and the gap of 0.7 eV is DD-RSH-CAM's by our DFT code. DD-RSH-CAM's share of exact exchange falls from 100% at short range to 6% at long range, which is the inverse of the crystal's electronic permittivity, and is half way between at 0.4 Å.", "At each structure's end our DFT code searched for a lower electronic state, with the net spin free. The atoms were held in that search, so it can miss a state that is lower only once they have moved. For the states that count it found none more than 0.03 eV lower.", "With r²SCAN, VASP also relaxed the states that are stable or nearly so in a larger supercell, of 128 atoms whose images lie 16.1 Å apart, and corrected them likewise. That changed their energies by −0.17 eV at 0 and −0.11 eV at −1. In that cell they and the perfect crystal were last relaxed with four k-points in place of one, which by itself changed their energies by up to 0.01 eV, except that a state with a trapped or a widely spread carrier kept one, and takes that change from a state without it. DD-RSH-CAM wasn't run in that cell, and its energies at those charges are given the same changes. Any other charge takes the change of the nearest one that was repeated.", "The defect is neutral at every Fermi level, with no level found in the gap. No positive state was found to be stable in the gap. No negative state was found to be stable in the gap (though the crossing (0/−1) lies only 0.11 eV inside the conduction band).", "Counting from the valence-band top, the study from r²SCAN's energies, in HSE06's gap of 0.8 eV, has no level in the gap.", "The defect's own relaxation in DD-RSH-CAM gained 0.00 eV at 0, 0.00 eV at −1 and 0.02 eV at −2."]}, "run_times": ["HSE06 single point, with a search for lower states, in our DFT code (54 atoms): 15 s on one H200.", "HSE06 relaxation, with a search for lower states, in our DFT code (54 atoms): 11 s on one H100.", "HSE06 band edges of the host in our DFT code (2 atoms): 6 s on 16 vCPUs (AMD EPYC).", "HSE06 relaxation, with a search for lower states, in our DFT code, 3 runs (54 atoms): 11 to 30 s each on one H200.", "DD-RSH-CAM single point, with a search for lower states, in our DFT code (54 atoms): 20 s on one H200.", "DD-RSH-CAM relaxation, with a search for lower states, in our DFT code, 3 runs (54 atoms): 14 to 35 s each on one H200.", "DD-RSH-CAM band edges of the host in our DFT code (2 atoms): 6 s on 16 vCPUs (AMD EPYC).", "DD-RSH-CAM relaxation, with a search for lower states, in our DFT code (54 atoms): 28 s on one H100.", "HSE06 single point of a reference in our DFT code, 2 runs (2 to 4 atoms): 16 to 22 s each on 8 vCPUs (AMD EPYC).", "r²SCAN single point, with a search for lower states, in our DFT code, 2 runs (54 atoms): 74 to 75 s each on 8 vCPUs (AMD EPYC).", "r²SCAN single point of a reference in our DFT code, 2 runs (2 to 4 atoms): 4 s each on 8 vCPUs (AMD EPYC)."]}